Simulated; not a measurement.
{"property": "the formation energy of a kink in a step, from a kinked vicinal face", "crystal": "fcc Ir", "terrace": "(111)", "step": "the B step (close-packed, with a triangular microfacet)", "kinked_faces": "(9 11 5)", "series": ["Kinks in the B step (close-packed, with a triangular microfacet) on Ir(111), by the kinks' spacing", "Kinks every 2.5 periods in the B step (close-packed, with a triangular microfacet) between the (111) terraces of fcc crystals, by the crystal"], "method": "Plane-wave PAW DFT in VASP 6.6.1, in r²SCAN+rVV10, PBEsol, RPBE and LDA, with the dataset Ir (made for PBE), a cutoff of 400 eV and 0.3 eV of first-order Methfessel–Paxton smearing, from which the energies are extrapolated to none. In rVV10, b is 11.95. PBEsol relaxed the atoms, keeping their symmetry, until no force passed 0.005 eV/Å, with rough real-space projectors and at least 14 k-points in the whole zone. Each method's energy is a single point on that structure, stretched to the method's own bulk lattice, on at least 71 k-points in PBEsol and as dense a mesh in the others. Each slab's energy includes a small correction for the truncation of its Ewald sum. The runs have no spin. There is no spin–orbit, zero-point or thermal term. No reconstruction was tried, though some real faces and edges have one.", "definitions": "At a kink a step moves sideways by one row of atoms. Its energy is that of a vicinal face with regularly kinked steps, less that of its terraces, from flat slabs, and less that of the same length of straight step, from a vicinal face with nearly the same terraces' width and thickness. It includes the kinks' interaction at this spacing. The distance between thermal kinks is an estimate for independent single kinks with no vibrational entropy: a × (1 + exp(ε/kT)/2), where a is the spacing of the edge's atoms and ε is the kink's energy. Each slab was cut from the bulk crystal with a centre of inversion, so that its two faces are alike, and no atom is held. Lengths are in Å, and atoms are listed from the outermost in. Neighbours are those within 3.25 Å as cut. An atom's move and the mean change in its distances to them are from the slab as cut. Its d centre is the mean energy of its filled d states, relative to the Fermi level.", "kink_energy_meV": {"r²SCAN+rVV10": 351, "PBEsol": 364, "RPBE": 308, "LDA": 368}, "changes_in_PBEsol's_kink_energy_in_numerical_checks": {"slabs about 9.5 Å thick in place of 12.5": "+62 meV (17%)", "a k-mesh about 1.25 times as coarse each way": "+2 meV (1%)", "slabs about 18 Å thick in place of 12.5": "+15 meV (4%)"}, "trial_with_spin": "In r²SCAN+rVV10, on the relaxation's k-mesh and begun with 1 μB on each transition-metal atom, the thinner kinked slab kept no moment over 0.05 μB.", "mean_distance_between_thermal_kinks_nm": {"25 °C": {"r²SCAN+rVV10": 120000.0, "PBEsol": 190000.0, "RPBE": 21000.0, "LDA": 220000.0}, "200 °C": {"r²SCAN+rVV10": 750.0, "PBEsol": 1000.0, "RPBE": 260.0, "LDA": 1100.0}, "400 °C": {"r²SCAN+rVV10": 58.0, "PBEsol": 72.0, "RPBE": 27.0, "LDA": 77.0}}, "straight_step's_energy_at_this_thickness_meV_per_period": {"r²SCAN+rVV10": 662, "PBEsol": 673, "RPBE": 537, "LDA": 699}, "in_PBEsol": {"kinked_slabs": [{"kinks'_spacing_ang": 6.8, "terraces'_mean_width_ang": 7.8, "missing_neighbours_per_kink_beyond_the_straight_step's": 1.0, "fall_in_the_kink's_energy_by_relaxation_meV": 86, "face": "(9 11 5)", "atoms": {"Ir": 47}, "thickness_in_the_terrace's_layers": 5.6, "cell_ang": [[7.175, 0.0, 0.0], [2.563, 7.722, 0.0], [0.0, 0.0, 23.7]], "upper_face's_atoms_that_lack_neighbours": ["Ir at 7.72 3.99 17.54; 6 neighbours; moved by +0.04 -0.13 -0.17; bonds -3.4%; d centre -2.76 eV", "Ir at 3.05 3.17 17.30; 7 neighbours; moved by -0.03 -0.09 -0.15; bonds -2.7%; d centre -3.00 eV", "Ir at 5.64 2.41 17.09; 8 neighbours; moved by +0.00 +0.00 -0.10; bonds -1.5%; d centre -3.05 eV", "Ir at 1.05 1.54 16.86; 9 neighbours; moved by +0.02 -0.03 -0.08; bonds -1.5%; d centre -3.29 eV", "Ir at 3.62 0.71 16.62; 9 neighbours; moved by +0.03 +0.00 -0.07; bonds -1.2%; d centre -3.25 eV", "Ir at 8.72 7.63 16.39; 9 neighbours; moved by +0.01 +0.05 -0.05; bonds -1.0%; d centre -3.26 eV", "Ir at 4.11 6.76 16.12; 9 neighbours; moved by +0.01 +0.03 -0.05; bonds -1.1%; d centre -3.28 eV", "Ir at 6.67 5.88 15.96; 10 neighbours; moved by +0.01 +0.00 +0.03; bonds +0.0%; d centre -3.30 eV", "Ir at 2.07 5.09 15.73; 11 neighbours; moved by +0.02 +0.05 +0.06; bonds +0.0%; d centre -3.60 eV", "Ir at 4.62 4.21 15.46; 11 neighbours; moved by +0.00 +0.03 +0.05; bonds -0.1%; d centre -3.61 eV"]}], "straight_slab": {"terraces'_width_ang": 7.8, "face": "(221)", "atoms": {"Ir": 19}, "thickness_in_the_terrace's_layers": 5.7, "cell_ang": [[2.712, 0.0, 0.0], [0.0, 8.136, 0.0], [0.0, 0.0, 23.5]], "upper_face's_atoms_that_lack_neighbours": ["Ir at 1.36 3.97 17.37; 7 neighbours; moved by +0.00 -0.10 -0.14; bonds -2.3%; d centre -2.90 eV", "Ir at 0.00 1.80 16.79; 9 neighbours; moved by +0.00 -0.01 -0.07; bonds -1.4%; d centre -3.30 eV", "Ir at 1.36 7.72 16.18; 9 neighbours; moved by +0.00 +0.04 -0.05; bonds -1.0%; d centre -3.25 eV", "Ir at 0.00 5.45 15.64; 11 neighbours; moved by +0.00 +0.02 +0.06; bonds +0.1%; d centre -3.56 eV"]}}, "bulk_lattices_ang": {"r²SCAN+rVV10": {"a": 3.848}, "PBEsol": {"a": 3.835}, "RPBE": {"a": 3.888}, "LDA": {"a": 3.826}}, "run_times": ["r²SCAN+rVV10 fit of a bulk lattice, in VASP (1 atoms): 113 s on 16 vCPUs (AMD EPYC).", "PBEsol fit of a bulk lattice, in VASP (1 atoms): 34 s on 16 vCPUs (AMD EPYC).", "RPBE fit of a bulk lattice, in VASP (1 atoms): 33 s on 16 vCPUs (AMD EPYC).", "LDA fit of a bulk lattice, in VASP (1 atoms): 56 s on 16 vCPUs (AMD EPYC).", "PBEsol relaxation of a slab, in VASP, 12 runs (4 to 27 atoms): 45 to 435 s each on 16 vCPUs (AMD EPYC, Intel Xeon).", "r²SCAN+rVV10 single point of a slab, in VASP, 10 runs (4 to 19 atoms): 92 to 1,298 s each on 16 vCPUs (AMD EPYC, Intel Xeon).", "PBEsol relaxation of a slab, in VASP, 3 runs (36 to 68 atoms): 317 to 1,593 s each on 32 vCPUs (AMD EPYC, Intel Xeon).", "r²SCAN+rVV10 single point of a slab, in VASP, 2 runs (36 to 47 atoms): 740 to 2,933 s each on 32 vCPUs (AMD EPYC, Intel Xeon).", "PBEsol single point of a slab, in VASP, 13 runs (4 to 27 atoms): 43 to 658 s each on 16 vCPUs (AMD EPYC).", "PBEsol single point of a slab, in VASP, 4 runs (36 to 68 atoms): 951 to 3,585 s each on 32 vCPUs (AMD EPYC, Intel Xeon).", "RPBE single point of a slab, in VASP, 10 runs (4 to 19 atoms): 36 to 493 s each on 16 vCPUs (AMD EPYC, Intel Xeon).", "RPBE single point of a slab, in VASP (47 atoms): 1,949 s on 32 vCPUs (AMD EPYC).", "LDA single point of a slab, in VASP, 10 runs (4 to 19 atoms): 27 to 272 s each on 16 vCPUs (AMD EPYC, Intel Xeon).", "LDA single point of a slab, in VASP (47 atoms): 1,548 s on 32 vCPUs (AMD EPYC)."]}